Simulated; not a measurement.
{"material": "amorphous SiO₂/largely crystalline HfO₂ with an oxide layer of 50% Ag and 50% V", "family": "dipole layers between amorphous silica and largely crystalline hafnia", "design": {"dopant": "Ag", "codopant": "V", "share": 50}, "added_cations_1e14_per_cm2": {"Ag": 3.63, "V": 3.63}, "method": "Learned potentials made this structure. NEP89 quenched the two films, and PET-MAD relaxed them, and then, with every mass set to 25 u, melted the middle of the stack at 5000 K, held it at 3200 K for 4.5 ps, cooled it to 1400 K in 9 ps and then to 100 K, and relaxed it. r²SCAN at 500 eV (PAW, Γ point, dipole correction) then relaxed it for up to 12 steps, towards 0.12 eV/Å. Atoms tagged 0 stayed where the potentials put them, and those tagged 2 moved as one body. The undoped stacks' and crystalline oxides' values were calculated beforehand in the DFT code, with the same PAW files. A threshold shift is the vacuum step of a blank, which is the same stack with a layer of HfO₂, less this stack's.", "check_against_measurements": "This method missed its check: for six elements, differences between mean shifts were 0.32 V off, where 0.25 was allowed and predicting no change gives 0.44. That supports a large change's direction, and not its size. The other quantities are unchecked. No measured shift was compared for Ag. No measured shift was compared for V.", "limits": "There is no silicon channel, gate metal or fixed charge, and the layer was put at the interface by hand. The potentials have no explicit long-range electrostatics. PET-MAD's energies favour large dipoles more than r²SCAN's do, so it probably exaggerates differences between layers. The slab's free faces can set its gap. The melt's height is fixed by an assumed volume for each oxide, which the added thickness mostly repeats.", "note": "This is one small glass. Its step scatters from glass to glass by 0.6 to 1.2 V, depending on the layer, so only the mean of many is a prediction. A state's shares are as the DFT code divides it among the atoms, and another division would give other shares.", "zero_of_the_shifts": "The blank only adds HfO₂ to HfO₂, which should shift nothing, yet its vacuum step lies 0.26 ± 0.05 V from that of the stack with no layer, for an unknown cause. So the zero of these shifts is unsure by about that much, and those from the blank were mostly more negative than the measured ones.", "threshold_shift_of_all_cells_V": {"mean": -0.588, "standard_error": 0.077, "cells": 123, "mean_from_the_stack_with_no_layer": -0.32}, "r2SCAN": {"vacuum_step_hafnia_less_silica_eV": -1.548, "slab_gap_eV": 1.108, "highest_filled_state_shares": {"O": 0.92, "Si": 0.06, "Hf": 0.0, "Ag": 0.0, "V": 0.01}, "lowest_empty_state_shares": {"O": 0.27, "Si": 0.01, "Hf": 0.01, "Ag": 0.01, "V": 0.7}, "threshold_shift_V": -0.141, "largest_force_left_eV_per_angstrom": 0.104, "dopants": {"Ag": {"effective_coordination_number": 2.85, "oxygen_bond_angstrom": 2.254, "share_of_its_oxygens_on_Si": 0.3, "share_of_its_oxygens_on_Hf": 0.4}, "V": {"effective_coordination_number": 3.85, "oxygen_bond_angstrom": 1.713, "share_of_its_oxygens_on_Si": 0.27, "share_of_its_oxygens_on_Hf": 0.47}}, "Si_O_Si_bridges": 44, "oxygens_on_one_Si": 8, "O_O_bonds": 0}, "structure_from_the_learned_potentials": {"cell_angstrom": [10.5, 10.5, 29.0], "elements": "O O O O O O O O O Si O O Si Si O Si Si Si O O O O O O O Si O O O O O Si O O O O O O O O O O Si Si Si O Si O O O Si O O O Si Si O O Si Si Si O Si O Si Si O O Si O Si Si O Hf O O O O O O O Hf Hf O O O Hf Hf O Hf O O O Hf Hf O Hf O O O Hf O O O O O O Hf O O O O Hf O O Hf O Hf Hf O O O O Hf O Hf O O O O O Hf O Hf Hf O Hf Hf O Hf O Hf O O O Ag O O O Ag O O Ag Ag V V O V O O O O O V", "tags": "10010001001010111010110111011000110111100011001000000010111011111011000022212112122111212112221111111212121121222111112212211211122222122122212211111111111111111111", "positions_angstrom": [[2.979, 2.44, 10.378], [7.977, 2.748, 6.768], [0.426, 9.484, 7.35], [2.29, 9.036, 13.326], [2.584, 2.646, 5.64], [4.185, 0.449, 6.102], [9.515, 9.741, 5.164], [1.747, 5.729, 9.864], [2.039, 4.202, 7.667], [7.746, 1.691, 7.964], [10.306, 9.623, 12.276], [6.371, 1.012, 7.507], [3.343, 1.809, 8.911], [0.568, 9.525, 5.724], [4.944, 4.105, 10.669], [5.078, 4.331, 9.055], [2.001, 6.158, 11.404], [9.56, 9.828, 8.138], [6.421, 10.173, 10.138], [1.297, 8.131, 5.226], [8.451, 6.134, 10.082], [4.123, 0.525, 9.437], [8.597, 4.931, 5.526], [8.11, 8.395, 11.567], [7.434, 2.083, 9.532], [2.264, 3.798, 13.406], [0.085, 3.268, 6.138], [8.205, 6.112, 12.837], [6.189, 6.658, 11.243], [8.351, 9.051, 7.383], [9.152, 0.88, 7.968], [5.559, 10.349, 6.76], [3.571, 3.031, 12.785], [1.031, 7.386, 11.803], [2.138, 6.81, 7.402], [2.058, 9.74, 10.761], [9.555, 9.524, 9.722], [5.595, 1.774, 11.509], [1.704, 4.952, 12.434], [9.245, 4.48, 8.11], [2.243, 1.184, 7.793], [7.773, 6.522, 7.478], [7.806, 6.768, 11.444], [1.301, 9.028, 11.889], [9.147, 3.828, 6.602], [1.614, 5.299, 5.344], [4.28, 2.787, 11.346], [8.038, 7.598, 5.141], [1.598, 0.23, 5.391], [6.657, 4.666, 8.737], [1.607, 3.85, 6.148], [4.051, 5.562, 8.66], [10.165, 6.702, 6.506], [6.602, 9.758, 5.62], [6.882, 1.108, 10.726], [1.216, 6.734, 6.067], [0.906, 2.961, 13.698], [5.009, 8.252, 12.973], [5.005, 9.722, 9.51], [2.69, 1.112, 6.223], [4.83, 7.448, 11.512], [3.556, 6.506, 11.717], [9.047, 9.706, 11.252], [4.492, 8.46, 10.335], [0.487, 2.026, 14.961], [8.066, 5.465, 8.658], [4.451, 2.95, 8.352], [8.192, 0.578, 11.58], [8.619, 6.443, 6.105], [5.19, 9.317, 7.992], [2.451, 5.576, 8.415], [8.099, 9.102, 5.771], [5.493, 3.953, 22.042], [4.024, 7.454, 23.429], [2.728, 2.207, 23.804], [0.65, 7.046, 15.524], [5.17, 9.203, 23.855], [4.028, 4.726, 17.554], [7.729, 9.91, 15.661], [8.023, 3.955, 21.852], [4.156, 2.37, 19.425], [6.61, 5.703, 22.333], [1.359, 2.206, 22.329], [9.399, 2.17, 19.828], [4.306, 2.275, 16.448], [1.596, 5.813, 20.229], [1.36, 9.205, 22.327], [0.197, 5.615, 18.672], [10.421, 2.203, 23.856], [2.879, 0.408, 19.717], [9.372, 5.657, 20.168], [2.729, 9.208, 23.802], [2.727, 5.709, 23.803], [4.023, 0.453, 23.432], [8.118, 3.931, 19.733], [4.331, 0.184, 18.034], [2.95, 3.961, 19.756], [6.837, 7.465, 18.264], [9.507, 7.048, 18.04], [1.662, 2.165, 20.206], [3.03, 0.54, 16.387], [2.773, 7.455, 21.845], [1.728, 9.22, 20.093], [5.168, 5.703, 23.854], [1.825, 0.926, 17.989], [7.978, 5.706, 23.808], [6.846, 0.282, 18.316], [5.586, 9.129, 18.708], [0.243, 3.956, 22.043], [6.842, 2.193, 20.089], [0.244, 7.456, 22.042], [10.422, 9.205, 23.855], [9.274, 7.455, 23.435], [9.359, 0.813, 17.615], [2.855, 4.309, 14.864], [5.774, 2.022, 18.232], [6.884, 9.151, 20.257], [2.912, 7.53, 19.741], [4.022, 3.952, 23.433], [8.024, 0.455, 21.85], [9.353, 9.23, 19.727], [7.98, 2.207, 23.809], [8.025, 7.454, 21.85], [0.315, 2.332, 18.313], [9.403, 4.077, 18.117], [6.611, 2.205, 22.334], [4.194, 9.23, 20.121], [7.196, 2.054, 16.407], [6.846, 5.685, 20.177], [2.773, 0.455, 21.846], [5.495, 0.455, 22.042], [9.276, 0.454, 23.433], [0.245, 0.455, 22.038], [1.358, 5.706, 22.329], [5.551, 5.839, 18.586], [5.17, 2.204, 23.859], [6.611, 9.204, 22.332], [8.348, 0.387, 19.734], [5.497, 7.454, 22.041], [9.273, 3.954, 23.436], [7.979, 9.207, 23.807], [8.359, 7.495, 19.713], [2.771, 3.955, 21.848], [10.42, 5.705, 23.857], [4.13, 5.666, 19.975], [8.008, 4.36, 16.156], [1.51, 3.999, 18.389], [0.393, 2.822, 16.339], [2.047, 9.169, 16.537], [8.843, 8.241, 16.442], [9.488, 1.344, 14.806], [4.241, 9.892, 15.088], [9.717, 6.557, 14.122], [7.605, 8.569, 13.885], [8.408, 0.893, 16.145], [3.726, 8.624, 14.12], [1.702, 0.969, 15.037], [4.193, 3.999, 15.994], [1.824, 6.873, 17.965], [3.403, 7.272, 15.195], [5.632, 4.506, 15.451], [4.337, 7.55, 18.198], [6.552, 3.992, 18.256], [1.999, 7.524, 16.342]]}, "structure_after_r2SCAN": {"cell_angstrom": [10.5, 10.5, 29.0], "elements": "O O O O O O O O O Si O O Si Si O Si Si Si O O O O O O O Si O O O O O Si O O O O O O O O O O Si Si Si O Si O O O Si O O O Si Si O O Si Si Si O Si O Si Si O O Si O Si Si O Hf O O O O O O O Hf Hf O O O Hf Hf O Hf O O O Hf Hf O Hf O O O Hf O O O O O O Hf O O O O Hf O O Hf O Hf Hf O O O O Hf O Hf O O O O O Hf O Hf Hf O Hf Hf O Hf O Hf O O O Ag O O O Ag O O Ag Ag V V O V O O O O O V", "tags": "10010001001010111010110111011000110111100011001000000010111011111011000022212112122111212112221111111212121121222111112212211211122222122122212211111111111111111111", "positions_angstrom": [[2.97, 2.452, 10.361], [7.977, 2.748, 6.768], [0.426, 9.484, 7.35], [2.322, 9.002, 13.271], [2.584, 2.646, 5.64], [4.185, 0.449, 6.102], [9.515, 9.741, 5.164], [1.729, 5.721, 9.847], [2.039, 4.202, 7.667], [7.746, 1.691, 7.964], [10.297, 9.606, 12.279], [6.371, 1.012, 7.507], [3.342, 1.815, 8.902], [0.568, 9.525, 5.724], [4.948, 4.097, 10.66], [5.078, 4.331, 9.047], [1.987, 6.167, 11.376], [9.56, 9.828, 8.138], [6.394, 10.165, 10.152], [1.297, 8.131, 5.226], [8.473, 6.126, 10.076], [4.123, 0.536, 9.426], [8.597, 4.931, 5.526], [8.097, 8.392, 11.529], [7.422, 2.075, 9.532], [2.188, 3.772, 13.323], [0.085, 3.268, 6.138], [8.147, 6.139, 12.816], [6.176, 6.651, 11.15], [8.351, 9.051, 7.383], [9.152, 0.88, 7.968], [5.559, 10.349, 6.76], [3.537, 3.039, 12.754], [1.029, 7.407, 11.747], [2.138, 6.81, 7.402], [2.033, 9.808, 10.756], [9.562, 9.519, 9.72], [5.589, 1.773, 11.514], [1.65, 4.963, 12.391], [9.245, 4.48, 8.11], [2.243, 1.184, 7.793], [7.773, 6.522, 7.478], [7.784, 6.776, 11.399], [1.297, 9.046, 11.86], [9.147, 3.828, 6.602], [1.614, 5.299, 5.344], [4.275, 2.781, 11.331], [8.038, 7.598, 5.141], [1.598, 0.23, 5.391], [6.657, 4.666, 8.737], [1.607, 3.85, 6.148], [4.051, 5.562, 8.66], [10.165, 6.702, 6.506], [6.602, 9.758, 5.62], [6.873, 1.099, 10.726], [1.216, 6.734, 6.067], [0.835, 2.903, 13.541], [5.048, 8.227, 12.912], [4.985, 9.722, 9.505], [2.69, 1.112, 6.223], [4.818, 7.428, 11.458], [3.548, 6.486, 11.69], [9.046, 9.7, 11.247], [4.443, 8.46, 10.312], [0.413, 1.961, 14.798], [8.066, 5.465, 8.658], [4.451, 2.952, 8.345], [8.186, 0.566, 11.573], [8.619, 6.443, 6.105], [5.19, 9.317, 7.992], [2.451, 5.576, 8.415], [8.099, 9.102, 5.771], [5.413, 3.9, 21.873], [3.944, 7.401, 23.26], [2.648, 2.154, 23.635], [0.743, 7.039, 15.343], [5.09, 9.151, 23.686], [3.96, 4.717, 17.37], [7.661, 9.849, 15.517], [7.943, 3.902, 21.683], [4.081, 2.351, 19.249], [6.53, 5.651, 22.163], [1.279, 2.154, 22.16], [9.318, 2.116, 19.657], [4.251, 2.255, 16.3], [1.514, 5.754, 20.064], [1.28, 9.153, 22.158], [0.121, 5.561, 18.505], [10.341, 2.151, 23.687], [2.796, 0.357, 19.548], [9.292, 5.608, 19.997], [2.649, 9.156, 23.632], [2.647, 5.657, 23.634], [3.943, 0.401, 23.263], [8.041, 3.884, 19.562], [4.262, 0.162, 17.896], [2.866, 3.919, 19.593], [6.762, 7.423, 18.094], [9.452, 7.013, 17.872], [1.583, 2.115, 20.038], [2.988, 0.528, 16.234], [2.693, 7.403, 21.675], [1.648, 9.173, 19.919], [5.088, 5.65, 23.685], [1.759, 0.895, 17.819], [7.898, 5.654, 23.639], [6.775, 0.23, 18.144], [5.508, 9.087, 18.542], [0.163, 3.903, 21.873], [6.763, 2.141, 19.918], [0.164, 7.403, 21.872], [10.342, 9.152, 23.686], [9.194, 7.402, 23.265], [9.296, 0.737, 17.448], [2.72, 4.284, 14.799], [5.703, 1.97, 18.065], [6.807, 9.099, 20.086], [2.837, 7.48, 19.574], [3.942, 3.9, 23.263], [7.944, 0.402, 21.681], [9.274, 9.181, 19.57], [7.9, 2.154, 23.64], [7.945, 7.401, 21.681], [0.237, 2.282, 18.142], [9.329, 4.024, 17.958], [6.531, 2.153, 22.165], [4.119, 9.181, 19.953], [7.136, 1.993, 16.252], [6.768, 5.642, 20.006], [2.693, 0.403, 21.677], [5.415, 0.403, 21.873], [9.196, 0.401, 23.264], [0.165, 0.402, 21.869], [1.279, 5.654, 22.159], [5.482, 5.797, 18.417], [5.09, 2.151, 23.69], [6.531, 9.152, 22.163], [8.267, 0.334, 19.569], [5.417, 7.401, 21.872], [9.193, 3.902, 23.267], [7.899, 9.155, 23.638], [8.281, 7.448, 19.544], [2.691, 3.903, 21.679], [10.341, 5.653, 23.688], [4.054, 5.622, 19.798], [7.904, 4.24, 15.959], [1.441, 3.946, 18.212], [0.267, 2.764, 16.168], [2.081, 9.13, 16.432], [8.87, 8.272, 16.32], [9.43, 1.243, 14.634], [4.274, 9.913, 14.991], [9.748, 6.576, 14.005], [7.47, 8.395, 13.858], [8.346, 0.83, 15.98], [3.765, 8.612, 14.058], [1.646, 0.924, 14.894], [4.131, 3.976, 15.832], [1.758, 6.815, 17.827], [3.499, 7.247, 15.128], [5.553, 4.486, 15.252], [4.25, 7.51, 18.026], [6.477, 3.948, 18.087], [2.051, 7.482, 16.228]]}, "run_times": ["melt and quench of 2 cells with the learned potential PET-MAD, 64 runs (164 atoms): 2,254 to 5,257 s each on 4 vCPUs (AMD EPYC, Intel Xeon).", "r²SCAN relaxation, 126 runs (164 atoms): 85 to 1,202 s each on 16 vCPUs (AMD EPYC, Intel Xeon).", "HSE06 single point, 4 runs (164 atoms): 884 to 1,703 s each on 16 vCPUs (Intel Xeon)."]}